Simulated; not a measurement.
{"formula": "BaGe2As2", "space_group": "P4_2mc", "property": "Raman spectrum", "method": {"name": "harmonic modes at Γ, from force constants by displacements in r²SCAN+rVV10, and Born charges and Raman tensors by perturbation theory in r²SCAN, with Placzek's formula for a powder's areas at 532 nm and 300 K, off resonance", "program": "The DFT code, with our own scripts for the modes, their symmetries and their areas", "known_error": "In our tests on 40 insulators, half of 110 measured Raman lines were met within 1.4%, and nine in ten within 7%."}, "notes": ["Strongest means of largest area. Widths aren't calculated, and a narrow line may stand taller.", "Only a few kinds of bond are examined in naming a mode's motion, so it may also stretch others.", "Polar modes are given at their transverse frequencies, with only the Raman area that is scattered within about 15 cm⁻¹ of those. Their longitudinal and oblique waves scatter at other frequencies, and are left out of the lines, the total and the shares.", "Stability away from Γ wasn't calculated."], "caution": "Some of these results are doubtful; see the notes after them.", "structure": {"cell": {"a": 7.815, "c": 8.663}, "sites": [["Ba", "2a", 0, 0, 0], ["Ba", "2c", 0, 0.5, 0.023], ["Ge", "4e", 0.1633, 0.5, 0.6076], ["Ge", "4e", 0.3346, 0.5, 0.3673], ["As", "8f", 0.2307, 0.2457, 0.7555]], "relaxed_in": "r²SCAN+rVV10", "starting_structure": "a measured one from the Crystallography Open Database"}, "values": {"lines_allowed_by_symmetry": 37, "strongest_line_cm-1": null, "strongest_line_percent_of_area": null, "strongest_line_efficiency_1e-9_per_cm_per_sr": null, "total_efficiency_1e-9_per_cm_per_sr": null, "lines": [{"frequency_cm-1": 50, "symmetry": "E", "area_percent_of_strongest": null, "kinetic_energy_and_motion": "Ba 96%"}, {"frequency_cm-1": 57, "symmetry": "E", "area_percent_of_strongest": null, "kinetic_energy_and_motion": "Ba 90%"}, {"frequency_cm-1": 60, "symmetry": "A1", "area_percent_of_strongest": null, "kinetic_energy_and_motion": "Ba 90%"}, {"frequency_cm-1": 67, "symmetry": "E", "area_percent_of_strongest": null, "kinetic_energy_and_motion": "Ba 51%, Ge 30%, As 19%"}, {"frequency_cm-1": 68, "symmetry": "B1", "area_percent_of_strongest": null, "kinetic_energy_and_motion": "Ba 85%"}, {"frequency_cm-1": 75, "symmetry": "B2", "area_percent_of_strongest": null, "kinetic_energy_and_motion": "As 91%"}, {"frequency_cm-1": 76, "symmetry": "A1", "area_percent_of_strongest": null, "kinetic_energy_and_motion": "Ba 59%, Ge 32%"}, {"frequency_cm-1": 77, "symmetry": "E", "area_percent_of_strongest": null, "kinetic_energy_and_motion": "Ge 52%, As 40%"}, {"frequency_cm-1": 79, "symmetry": "B1", "area_percent_of_strongest": null, "kinetic_energy_and_motion": "Ba 72%, Ge 16%"}, {"frequency_cm-1": 82, "symmetry": "E", "area_percent_of_strongest": null, "kinetic_energy_and_motion": "As 58%, Ge 36%"}, {"frequency_cm-1": 88, "symmetry": "E", "area_percent_of_strongest": null, "kinetic_energy_and_motion": "Ba 45%, As 35%, Ge 20%"}, {"frequency_cm-1": 98, "symmetry": "E", "area_percent_of_strongest": null, "kinetic_energy_and_motion": "Ge 51%, As 36%"}, {"frequency_cm-1": 102, "symmetry": "B2", "area_percent_of_strongest": null, "kinetic_energy_and_motion": "As 64%, Ge 36%"}, {"frequency_cm-1": 112, "symmetry": "B2", "area_percent_of_strongest": null, "kinetic_energy_and_motion": "As 67%, Ge 33%"}, {"frequency_cm-1": 118, "symmetry": "E", "area_percent_of_strongest": null, "kinetic_energy_and_motion": "As 51%, Ba 29%, Ge 20%"}, {"frequency_cm-1": 122, "symmetry": "A1", "area_percent_of_strongest": null, "kinetic_energy_and_motion": "As 76%, Ba 19%"}, {"frequency_cm-1": 125, "symmetry": "E", "area_percent_of_strongest": null, "kinetic_energy_and_motion": "As 66%, Ge 30%"}, {"frequency_cm-1": 127, "symmetry": "B1", "area_percent_of_strongest": null, "kinetic_energy_and_motion": "As 47%, Ge 32%, Ba 21%"}, {"frequency_cm-1": 131, "symmetry": "B1", "area_percent_of_strongest": null, "kinetic_energy_and_motion": "As 62%, Ge 21%, Ba 16%"}, {"frequency_cm-1": 134, "symmetry": "E", "area_percent_of_strongest": null, "kinetic_energy_and_motion": "Ge 46%, As 29%, Ba 25%"}, {"frequency_cm-1": 150, "symmetry": "B1", "area_percent_of_strongest": null, "kinetic_energy_and_motion": "Ge 49%, As 48%"}, {"frequency_cm-1": 153, "symmetry": "A1", "area_percent_of_strongest": null, "kinetic_energy_and_motion": "As 56%, Ge 44%"}, {"frequency_cm-1": 175, "symmetry": "B1", "area_percent_of_strongest": null, "kinetic_energy_and_motion": "Ge 62%, As 36%; stretches Ge–Ge"}, {"frequency_cm-1": 187, "symmetry": "A1", "area_percent_of_strongest": null, "kinetic_energy_and_motion": "Ge 70%, As 30%; stretches Ge–Ge"}, {"frequency_cm-1": 203, "symmetry": "E", "area_percent_of_strongest": null, "kinetic_energy_and_motion": "As 60%, Ge 40%"}, {"frequency_cm-1": 224, "symmetry": "E", "area_percent_of_strongest": null, "kinetic_energy_and_motion": "As 65%, Ge 35%; stretches Ge–As"}, {"frequency_cm-1": 233, "symmetry": "B1", "area_percent_of_strongest": null, "kinetic_energy_and_motion": "Ge 61%, As 39%; stretches Ge–As and Ge–Ge"}, {"frequency_cm-1": 241, "symmetry": "A1", "area_percent_of_strongest": null, "kinetic_energy_and_motion": "Ge 53%, As 46%; stretches Ge–As and Ge–Ge"}, {"frequency_cm-1": 242, "symmetry": "A1", "area_percent_of_strongest": null, "kinetic_energy_and_motion": "Ge 62%, As 38%; stretches Ge–As and Ge–Ge"}, {"frequency_cm-1": 249, "symmetry": "B2", "area_percent_of_strongest": null, "kinetic_energy_and_motion": "Ge 57%, As 43%; stretches Ge–As"}, {"frequency_cm-1": 254, "symmetry": "E", "area_percent_of_strongest": null, "kinetic_energy_and_motion": "Ge 62%, As 38%; stretches Ge–As"}, {"frequency_cm-1": 255, "symmetry": "B1", "area_percent_of_strongest": null, "kinetic_energy_and_motion": "Ge 55%, As 45%; stretches Ge–As"}, {"frequency_cm-1": 261, "symmetry": "E", "area_percent_of_strongest": null, "kinetic_energy_and_motion": "Ge 58%, As 42%; stretches Ge–As"}, {"frequency_cm-1": 266, "symmetry": "A1", "area_percent_of_strongest": null, "kinetic_energy_and_motion": "Ge 95%; stretches Ge–Ge"}, {"frequency_cm-1": 268, "symmetry": "B2", "area_percent_of_strongest": null, "kinetic_energy_and_motion": "Ge 65%, As 35%; stretches Ge–As"}, {"frequency_cm-1": 272, "symmetry": "E", "area_percent_of_strongest": null, "kinetic_energy_and_motion": "Ge 81%, As 18%; stretches Ge–Ge and Ge–As"}, {"frequency_cm-1": 278, "symmetry": "B1", "area_percent_of_strongest": null, "kinetic_energy_and_motion": "Ge 92%; stretches Ge–Ge"}], "optical_modes_by_where_symmetry_allows_them": {"Raman": "9B1 + 5B2", "Raman and infrared": "8A1 + 15E", "neither Raman nor infrared": "5A2"}, "mean_electronic_permittivity": 12.36}, "ground_state": {"method": "r²SCAN+rVV10", "program": "dft", "energy_above_hull_meV_per_atom": 0, "magnetic_order": "none"}, "notes_on_the_results": {"notes": ["In r²SCAN+rVV10 the least direct gap is only 0.57 eV, under our limit of 0.7 eV, below which a response of third order depends strongly on the gap, and may not be converged. So the lines' areas are unsettled, and nothing that rests on them counts as a value.", "By the unsettled areas, the line of largest area, at 153 cm⁻¹ and of symmetry A1, has an efficiency of 9597 × 10⁻⁹ per cm and steradian, and 28% of the area of all the transverse lines. Together, they have 34598 × 10⁻⁹ per cm and steradian.", "In the vibration at 153 cm⁻¹, with the largest move of an atom taken as 0.1 Å, the first-order changes of length include +0.02 Å for Ge–As (2.42 Å long), +0.02 to +0.16 Å for Ge–Ge (2.48 to 2.59 Å long, and changing most at 2.59) and −0.08 to 0.00 Å for Ba–As (3.38 to 3.55 Å long, and changing most at 3.38).", "For the three strongest lines by the unsettled areas, the sites with at least 15% of the kinetic energy are: As (56%) and Ge2 (36%) in the A1 line at 153 cm⁻¹; Ge1 (40%), As (38%) and Ge2 (22%) in the A1 line at 242 cm⁻¹; As (46%), Ge2 (31%) and Ge1 (23%) in the A1 line at 241 cm⁻¹. An element's sites are numbered in the structure's order.", "With a least direct gap of only 0.57 eV in r²SCAN+rVV10, the Raman strengths are rough, and in our test a gap of 1.2 eV gave ZnO the wrong strongest line. They grow fast as a gap narrows, so any error in the gap shows in them, and a laser of 2.33 eV that is near the real gap, or above it, gives other strengths, by resonance.", "The remaining notes are on the crystal's structure and ground state.", "In r²SCAN+rVV10, a gap as narrow as this crystal's is often half the real one, or less."]}, "run_times": {"this_property": ["r²SCAN+rVV10 finite-difference Γ-point phonons with their ground state (20 atoms, 5×5×5 k-mesh): 9.1 min on 16 vCPUs (AMD EPYC).", "r²SCAN DFPT permittivity and Born charges with their ground state (20 atoms, 5×5×5 k-mesh, further k-points of its own for the field's response): 3.7 min on 16 vCPUs (AMD EPYC).", "r²SCAN DFPT Raman tensors and χ⁽²⁾ with their ground state (20 atoms, 3×3×3 k-mesh, 180-point k-mesh for the density and further k-points of its own for the field's response): 41 min on 16 vCPUs (Intel Xeon).", "Together these used 14 vCPU-hours."]}}